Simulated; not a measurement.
{"film": "amorphous In–Zn oxide (In:Zn = 1:3)", "defect": "one H in an oxygen vacancy", "method": "Plane-wave PAW DFT in VASP 6.6.1, with the potentials In_d, Ga_d_GW, Zn, O and H, at 450 eV, in a periodic amorphous cell of about 72 metal atoms, made self-consistent at the one k-point (¼, ¼, ¼). Each run begins with a rough one in PBEsol, which in a charged cell gives a BRMIX warning, as it starts from neutral atoms. Every run is a single point at a structure that r²SCAN relaxed in our DFT code, in a cell that a learned potential had quenched. A defect's structure is a minimum from a search about one site. It needn't be the lowest there, nor its charge the stable one. The cell has one defect for about 100 O, and a uniform background cancels any charge. Its O are matched to the perfect film's by the least movement, which also names any vacant site, and a distance from the defect is from the nearest of that site and its H. r²SCAN and LAK are meta-GGAs, and HSE06 is a screened hybrid. A quadrupole coupling, as NMR sees it, is C_Q = eQV_zz/h, where V_zz is the largest principal value in size of the electric field gradient at the nucleus, with the atoms at rest and no spin. η is that tensor's asymmetry, from 0 to 1, and near 1 the sign of C_Q means little. Q is 2.85783 for ²H, −25.58 for ¹⁷O, 772 for ¹¹⁵In, 107 for ⁷¹Ga and 122 for ⁶⁷Zn, in mb (Pyykkö, Mol. Phys. 116, 1328, 2018), the last good to 8%. The cores are frozen, so their polarisation is left out. The atoms described are any H, any hydroxyl's O, the nearest metal to any H on metal and, where electrons are trapped, the nearby metal or pair of metals whose spheres gain most s electrons in r²SCAN. Beside an H, those must also match the metals that hold the electrons in our DFT code. If that leaves no O or no metal, the most changed one is added, which is that within 4 Å whose 1s level the defect moves most, up or down. In, Ga and Zn count as bonded to O within 2.65, 2.35 and 2.5 Å, and to H within 2.45, 2.2 and 2.25, and H to O within 1.3.", "film's_making": "The film is modelled by 7 cubic, periodic and stoichiometric cells of 153 atoms, with no surface and no hydrogen of their own. A learned potential cooled each from a melt, at 30 K/ps from 1,900 to 700 K, at no pressure. Most compositions were cooled more slowly, but those like this one then tend to crystallise. 3 more of this film's cells were dropped for beginning to crystallise. r²SCAN relaxed the cells to zero pressure, though a cube keeps a shear stress of about 1 GPa, and aged them: it put a vacancy (neutral, and +2) or a proton at each O, or a hydride beside each metal atom, relaxed, undid that and relaxed again, and kept any form that was over 0.04 eV lower with no O–O or metal–metal bond. A wider search can still find lower ones. A sputtered or ALD film isn't made so, and its structure may differ.", "known_errors": "Against PySCF's r²SCAN with all electrons in 11 small molecules, the gradients at In, Ga and Zn were on average 10 to 12% too small with the usual potentials, and 2 to 4% with semicore ones, which free the next s and p shells. With either they were about 4% too small at O, and 3% too large at H. In four cells of amorphous InGaZnO₄, semicore potentials raised In's by 10%, Ga's by 9% and Zn's by 4%. No value here is corrected for that. In five defects' cells with the usual potentials, a cutoff of 600 eV or four k-points moved an element's in r²SCAN by under 1% on average. No larger cell was tried, and no second code has repeated a film.", "lab_check": "Against seven measured couplings of Zn, Ga and O in crystalline oxides and hydroxides, r²SCAN's median miss was 20%, which misses our bar of 15%, LAK's 20% and HSE06's 18%. r²SCAN's were 20 to 26% too small at three Ga, 43% at the one Zn, and up to 17% too large at three O. With semicore potentials, which we tried afterwards, its median miss was 18%. We found none at In or H, or in a film.", "series": "Quadrupole couplings: single H atoms in oxygen vacancies in amorphous In–Zn oxide (In:Zn = 1:3)", "cell": {"name": "cell 4, site 100, from a later search", "atoms_with_no_defect": "In18 Zn54 O81", "side_Å": 12.36, "film's_density_g/cm³": 6.03}, "charge": "−1", "hydrogen_is": "H on metal", "metals_about_the_vacant_site_in_the_perfect_film": "InZn3", "atoms_within_4_Å_of_the_defect_or_described_below,_by_their_numbers_in_this_cell,_xyz_in_Å": "the vacant site: -1.05 0.44 -0.65; H 152: 0.00 0.00 0.00; Zn 63: -0.80 -1.55 0.05; Zn 18: 0.51 1.73 -0.05; Zn 49: -2.57 1.35 -1.34; In 10: -0.48 0.67 -2.76; O 144: -0.28 1.85 1.88; O 132: -1.21 -1.40 2.07; O 96: 0.43 -1.21 -2.50; O 89: 0.84 -2.70 0.34; Zn 39: 1.72 -2.01 -1.25; Zn 52: -0.92 0.32 2.87; O 120: 1.12 2.13 -1.99; O 134: 2.47 1.74 0.58; Zn 36: -2.21 2.41 1.42; Zn 26: 0.68 -2.11 2.30; O 84: -3.51 2.41 -0.06; O 91: -3.99 0.01 -1.87; Zn 37: 1.71 1.27 2.43; O 131: -1.85 -2.65 -1.16; O 116: 3.17 -0.67 -1.03; O 138: 1.65 -0.58 2.99; Zn 68: 2.71 0.91 -2.04; O 108: -2.77 2.66 -3.07; O 123: 0.07 3.87 0.18; Zn 64: -3.17 0.64 -3.72; O 113: -3.15 0.95 2.41; O 110: -1.73 -0.64 -4.25; In 17: -3.92 -2.06 -1.23; O 76: -3.96 -1.64 0.80", "about_this_form": ["A wider search in r²SCAN has since found a lower form at this site and charge.", "In r²SCAN this form's highest filled level lies over the conduction edge or within 0.3 eV of it, so in a larger cell the band may take its electrons.", "Its H is bonded as at charge +1, and metals nearby trap the two further electrons. Except in Ga-rich films with no In, such forms nearly always lie over their site's form at +1 in HSE06, even with the Fermi level at the conduction edge."], "nuclei": [{"nucleus": "²H of atom 152", "is": "an H on metal", "neighbours_(and_how_many_O_each_metal_has)": "Zn at 1.74 Å (3 O), Zn at 1.80 Å (4 O); nearest O at 2.66 and 2.77 Å", "C_Q_MHz": {"r²SCAN": 0.061, "LAK": 0.062, "HSE06": 0.065}, "η": {"r²SCAN": 0.04, "LAK": 0.05, "HSE06": 0.03}}, {"nucleus": "¹⁷O of atom 76", "is": "the most changed O within 4 Å", "neighbours_(and_how_many_O_each_metal_has)": "In at 2.06 Å (6 O), In at 2.07 Å (6 O), In at 2.08 Å (6 O)", "from_the_defect_Å": 3.86, "in_the_perfect_film": "Zn at 2.07 Å (4 O), In at 2.14 Å (6 O), In at 2.18 Å (6 O), In at 2.18 Å (6 O)", "moved_from_there_Å": 0.31, "in_the_perfect_film_in_r²SCAN": {"C_Q_MHz": 3.19, "η": 0.3}, "C_Q_MHz": {"r²SCAN": 4.4, "LAK": 3.95, "HSE06": 4.71}, "η": {"r²SCAN": 0.81, "LAK": 0.83, "HSE06": 0.8}}, {"nucleus": "⁶⁷Zn of atom 63", "is": "the nearest metal to an H on metal", "neighbours": "O at 1.94, 2.02 and 2.06 Å; H at 1.74 Å; nearest metal Zn at 2.75 Å", "from_the_defect_Å": 1.74, "in_the_perfect_film": "O at 1.94, 1.98, 1.99 and 2.08 Å; nearest metal Zn at 2.69 Å", "moved_from_there_Å": 0.78, "in_the_perfect_film_in_r²SCAN": {"C_Q_MHz": 19.8, "η": 0.45}, "C_Q_MHz": {"r²SCAN": -18.0, "LAK": -18.4, "HSE06": -18.6}, "η": {"r²SCAN": 0.27, "LAK": 0.25, "HSE06": 0.27}}, {"nucleus": "¹¹⁵In of atom 10", "is": "a metal with a share of the trapped electrons", "neighbours": "O at 2.11, 2.31, 2.34 and 2.34 Å; nearest metal Zn at 2.61 Å", "from_the_defect_Å": 2.2, "in_the_perfect_film": "O at 2.19, 2.19, 2.20, 2.22, 2.29 and 2.30 Å; nearest metal Zn at 2.85 Å", "moved_from_there_Å": 0.16, "s_electrons_gained_in_r²SCAN": 0.17, "in_the_perfect_film_in_r²SCAN": {"C_Q_MHz": 130, "η": 0.34}, "C_Q_MHz": {"r²SCAN": -247, "LAK": -259, "HSE06": -268}, "η": {"r²SCAN": 0.35, "LAK": 0.34, "HSE06": 0.34}}, {"nucleus": "⁶⁷Zn of atom 49", "is": "a metal with a share of the trapped electrons", "neighbours": "O at 1.91, 2.03 and 2.17 Å; nearest metal Zn at 2.55 Å", "from_the_defect_Å": 1.9, "in_the_perfect_film": "O at 1.97, 1.98, 1.99 and 2.07 Å; nearest metal Zn at 2.85 Å", "moved_from_there_Å": 1.62, "s_electrons_gained_in_r²SCAN": 0.11, "in_the_perfect_film_in_r²SCAN": {"C_Q_MHz": 13.1, "η": 0.71}, "C_Q_MHz": {"r²SCAN": -23.8, "LAK": -24.7, "HSE06": -25.5}, "η": {"r²SCAN": 0.77, "LAK": 0.75, "HSE06": 0.72}}], "other_atoms_within_4_Å": {"columns": "the atom (and its neighbours), its distance from the defect in Å, C_Q in MHz in the perfect film in r²SCAN, the same here in r²SCAN, LAK and HSE06, and η here in r²SCAN", "rows": ["Zn 18 (4 O and 1 H, was 5 O) 1.80 14.3 -12.1 -12.2 -12.4 0.81", "O 144 (InZn4) 2.66 1.28 1.42 1.36 1.47 0.59", "O 132 (InZn3, was InZn2) 2.77 3.68 2.59 2.41 2.78 0.66", "O 96 (In2Zn2, was InZn3) 2.81 4.27 -3.08 -2.94 -3.14 0.45", "O 89 (InZn3) 2.85 2.33 2.54 2.31 2.74 0.19", "Zn 39 (4 O) 2.93 19.2 16.3 16.6 16.6 0.32", "Zn 52 (4 O) 3.03 40.9 37.6 38.4 38.1 0.27", "O 120 (In3Zn2) 3.06 1.05 1.77 1.70 1.84 0.22", "O 134 (InZn3) 3.07 3.31 3.99 3.86 4.11 0.28", "Zn 36 (4 O) 3.08 24.1 26.2 26.7 26.6 0.34", "Zn 26 (4 O) 3.19 -12.8 -20.1 -20.3 -21.2 0.16", "O 84 (InZn3) 3.21 1.28 3.00 2.84 3.10 0.44", "O 91 (In2Zn2) 3.21 1.55 3.19 3.01 3.37 0.52", "Zn 37 (4 O) 3.23 -26.6 -26.7 -27.1 -28.1 0.47", "O 131 (In2Zn2) 3.23 -0.97 -1.76 -1.67 -1.76 0.16", "O 116 (InZn3) 3.40 2.41 2.01 1.85 2.12 0.90", "O 138 (Zn4) 3.46 3.48 -3.52 -3.44 -3.55 0.64", "Zn 68 (4 O) 3.51 18.1 18.1 18.4 18.2 0.74", "O 108 (InZn3, was In2Zn2) 3.70 3.39 3.64 3.51 3.94 0.68", "O 123 (In2Zn2) 3.70 3.01 2.80 2.54 3.00 0.42", "Zn 64 (4 O) 3.73 -16.4 18.5 19.0 19.2 0.80", "O 113 (InZn4, was InZn3) 3.74 -1.36 -1.44 -1.39 -1.49 0.94", "O 110 (In3Zn) 3.82 3.44 4.08 3.89 4.27 0.11", "In 17 (6 O) 3.85 135 -212 -211 -223 0.87"]}, "run_times": ["r²SCAN ground state, with core levels and field gradients, in VASP, 2 runs (153 atoms): 331 to 417 s each on 16 vCPUs (AMD EPYC).", "LAK ground state, with core levels and field gradients, in VASP (153 atoms): 535 s on 16 vCPUs (AMD EPYC).", "HSE06 ground state, with core levels and field gradients, in VASP (153 atoms): 2,344 s on 16 vCPUs (AMD EPYC)."]}